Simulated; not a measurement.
{"formula": "NiO", "space_group": "Fm-3m", "property": "the optical frequencies, with the atoms that move in each", "method": {"name": "lattice dynamics at Γ, starting from the crystal as relaxed in revPBE", "program": "our DFT code", "run_in": "revPBE", "as_run": ["Our DFT code calculated the vibrations at Γ by perturbation theory in revPBE, for the relaxed crystal, in its magnetic order and averaged over that order's domains."], "in_general": "The harmonic frequencies at the zone centre of the primitive cell are calculated in the ground state's own method and magnetic order, for a metal or an insulator. They leave out the longitudinal shift, anharmonicity and the rest of the zone, so they can't show that a crystal is stable. Against 15 or more crystals' measurements, r²SCAN's and HSE06's highest frequency was typically 2 or 3% off, more if soft. Our DFT code gives the force constants, or VASP the forces on displaced atoms, from which our own scripts take them. The scripts impose the crystal's symmetry and the acoustic sum rule, and find the modes."}, "notes": ["Our DFT code calculated the vibrations at Γ by perturbation theory in revPBE, for the relaxed crystal, in its magnetic order and averaged over that order's domains."], "values": {"lowest_optical_vibration_at_Γ_in_cm⁻¹": 314, "highest_vibration_at_Γ_without_the_longitudinal_shift_in_cm⁻¹": 314}, "structure": {"cell": {"a": 4.227}, "sites": [["Ni", "4a", 0, 0, 0], ["O", "4b", 0.5, 0.5, 0.5]], "relaxed_in": "revPBE", "starting_structure": "a measured one from the Crystallography Open Database"}, "notes_on_the_results": {"notes": ["Optical vibrations at Γ in cm⁻¹: 314 (×3). Its kinetic energy is 79% O and 21% Ni. In a polar crystal these are the transverse frequencies.", "Each element's frequency in cm⁻¹, if one of its atoms moved in every primitive cell, all in step, with the other atoms held, as a root mean square over sites and directions: Ni 146 and O 279. That leaves out the forces between an atom and its own copies, the nearest 3.0 Å away, so an atom that moved alone could be far faster. The root mean square of all the frequencies at Γ, with the three acoustic ones as zero, is 222 cm⁻¹."]}, "run_times": {"this_calculation": ["Our DFT code, revPBE DFPT Γ-point phonons with their ground state (4 atoms, 784 k-points, spin-polarised): 18 s on 16 vCPUs (Intel Xeon)."]}}